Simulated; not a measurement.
{"subject": "Diffusion of one Hf adatom at a B step (with a triangular microfacet) of Cu(111)", "series": ["Adatoms at a B step (with a triangular microfacet) of Cu(111), in which the adatom changes", "Hf adatoms at a B step (with a triangular microfacet) of metals' close-packed faces, in which the substrate's metal changes"], "substrate": "The cell has Cu₉₆ and one adatom, in 10.07 × 11.81 Å at 90°, and is 24.2 Å high. It was cut from the fcc crystal (a = 3.561 Å in r²SCAN+rVV10), with close-packed rows along x, and its lowest 48 atoms are held. The slab is the vicinal (3 3 2) face, whose straight steps have no kinks and lie only five or six rows apart. The clean slab was relaxed in each semilocal method, also from one random shake, which found nothing lower by over 0.02 eV. No other reconstruction was tried, whatever the real face does.", "method": {"r²SCAN+rVV10": "Plane-wave PAW in the DFT code, with a cutoff of 450 eV (the middle of a smooth one), 3 × 3 k-points centred on Γ, Gaussian smearing of 0.15 eV extrapolated to zero, and a dipole correction. Sites and saddles were run without spin, unless a test of each found a lower magnetic state. Each site and saddle is converged to 0.03 eV/Å on DFT's own forces, and each saddle's DFT curvature along its path is negative or nearly zero, unless a doubt says otherwise. Forces had an SCF tolerance of 1e-6 eV an atom, which is looser than the default. Each energy had the default, and the program's search for lower electronic states.", "PBEsol": "Converged in the same way at its own lattice constant (+0.1%), with a cutoff of 420 eV. Its points began at r²SCAN+rVV10's, and it had no search of its own for other sites or paths.", "RPBE": "Converged in the same way at its own lattice constant (+3.2%), with a cutoff of 420 eV. Its points began at r²SCAN+rVV10's, and it had no search of its own for other sites or paths.", "search": "The learned potential PET-MAD-S v1.6.0 and then PET-OMAD-S v1.0.0, corrected to this case's 43 r²SCAN+rVV10 points, proposed the structures. From 17 unlike places it found 4 sites and traced 5 paths between sites, and 1 exchange with one surface atom, of which DFT followed the lowest if it came within about 0.6 eV of the hops. Every energy here is DFT's, but which sites a saddle joins, and the stability of each point in other directions, rest on that corrected potential.", "left_out": "The energies have no zero-point or thermal part, and no spin–orbit coupling. The cell is neutral, and the surface has no defects but those named."}, "known_errors": ["Against 5 measured barriers along steps, r²SCAN+rVV10's median error is 35% (0.27 eV), and against 10 measured Ehrlich–Schwoebel barriers it is 0.15 eV (120% of their mean size), with 0.68 eV the worst. PBEsol's are 39% and 136%, and RPBE's 30% and 98%. Always guessing the median measured value would err by 18% and 0.05 eV (44%), so both miss our marks. It was noticed afterwards that one measured descent probably counts from a trap at the step's brink. Counted so, r²SCAN+rVV10's median error falls to 0.10 eV (85%), which still misses. Real steps have kinks, at which descent can be easier. On flat faces, mostly of metals, r²SCAN+rVV10's barriers have a median error of 26% against 87 measurements, which misses our mark of 20%.", "Against 26 measured adsorption energies of metal atoms, nearly all on metals, r²SCAN+rVV10's median error is 26% (0.53 eV; always guessing the measured median gives 15%), and it binds too strongly in 21. That misses our mark of 10%.", "A harder search from other starts, begun on another potential, was made for 7 random cases of this sort (1 slower one had not ended, and may do worse). It changed none of 27 barriers by over 0.03 eV, and 1 more had a value in only one of the searches. Rearranged structures are only met by chance, and it met one over 0.1 eV below the usual search's lowest in none of those cases.", "In 4 random cases at steps, one more layer with a finer k-mesh and more vacuum changed barriers by a mean of 0.02 eV (4% of their mean size) and at most 0.05 eV, and adsorption energies by a mean of 0.01 eV (1% or less of their mean size) and at most 0.01 eV. It changed one case's Ehrlich–Schwoebel barriers by more, from +0.09 to -0.06 eV by a hop, and from -0.07 to -0.16 by exchange. Wider terraces weren't tried. "], "meanings": "An adsorption energy is from the clean slab and the free atom, and is negative where the atom binds. The terrace's hop runs along the step, between the first and second rows behind the edge's own. A barrier for descending counts from the lowest site at the brink, or from the terrace's if the brink has none. An Ehrlich–Schwoebel barrier is the descent's saddle less that of the terrace's hop. In an exchange the adatom takes the place of an atom of the edge, and pushes it out to the step's foot. Exchange on the terrace and along the foot isn't covered, though on some (100) faces it is the terrace's easier move.", "doubts": ["Some of these results are doubtful; see the notes after them."], "energies_eV": {"barrier for hopping on the terrace": {"r²SCAN+rVV10": 0.057, "PBEsol": 0.056, "RPBE": 0.055}, "barrier for hopping along the step's foot": {"r²SCAN+rVV10": 0.214, "PBEsol": 0.224, "RPBE": 0.197}, "barrier for descending by a hop": {"r²SCAN+rVV10": 1.209, "PBEsol": 1.165, "RPBE": 1.026}, "barrier for descending by exchange": {"r²SCAN+rVV10": 0.068, "PBEsol": 0.053, "RPBE": 0.046}, "adsorption energy at the step's foot": {"r²SCAN+rVV10": -5.724, "PBEsol": -6.175, "RPBE": -4.76}, "adsorption energy in the rearranged structure": {"r²SCAN+rVV10": -6.104}}, "agreement_between_methods": ["The barrier for hopping along the step's foot spans 0.027 eV among these 3 methods, or 13% of their mean size.", "The adsorption energy at the step's foot spans 1.415 eV among these 3 methods, or 25% of their mean size.", "Of descent by a hop and descent by exchange, descent by exchange is lower in r²SCAN+rVV10, PBEsol and RPBE."], "rates_per_second": {"about": "At 25, 100, 250 and 400 °C, for crossing one copy of that saddle from the site that its barrier counts from, by transition-state theory with no tunnelling or recrossing. Every method takes r²SCAN+rVV10's prefactors, which treat the adatom alone, on a held slab, as a quantum harmonic oscillator. The prefactors haven't been checked against measurements, and an error of 0.1 eV in a barrier changes a rate 49-fold at 25 °C and 5.6-fold at 400 °C.", "hopping on the terrace": {"prefactor": "1.6e12, 1.6e12, 1.6e12, 1.6e12 (from vibrations of 1.3, 2.3 and 4.4 THz at the site, and 1.9 and 4.4 THz across the saddle)", "note": "The barrier is under 3 kT from 25 °C in r²SCAN+rVV10, PBEsol and RPBE. The motion is then no longer by separate hops, and the rate is only a scale.", "r²SCAN+rVV10": "1.8e11, 2.7e11, 4.5e11, 6.0e11", "PBEsol": "1.8e11, 2.8e11, 4.6e11, 6.1e11", "RPBE": "1.9e11, 2.9e11, 4.7e11, 6.2e11", "fastest_over_slowest": "1.1, 1.1, 1, 1"}, "hopping along the step's foot": {"prefactor": "1.5e12, 1.5e12, 1.5e12, 1.5e12 (from vibrations of 1.8, 3.0 and 3.9 THz at the site, and 3.4 and 3.9 THz across the saddle)", "r²SCAN+rVV10": "3.7e8, 1.9e9, 1.3e10, 3.8e10", "PBEsol": "2.5e8, 1.4e9, 1.1e10, 3.2e10", "RPBE": "7.1e8, 3.3e9, 1.9e10, 5.1e10", "fastest_over_slowest": "2.9, 2.3, 1.8, 1.6"}, "descending by a hop": {"prefactor": "1.2e12, 1.2e12, 1.2e12, 1.2e12 (from vibrations of 1.3, 2.3 and 4.4 THz at the site, and 3.0 and 3.9 THz across the saddle)", "r²SCAN+rVV10": "4.2e-9, 5.4e-5, 2.6e0, 1.0e3", "PBEsol": "2.4e-8, 2.1e-4, 6.9e0, 2.2e3", "RPBE": "5.3e-6, 1.6e-2, 1.5e2, 2.4e4", "fastest_over_slowest": "1.2e3, 3.0e2, 58, 23"}, "descending by exchange": {"prefactor": "1.6e12, 1.6e12, 1.6e12, 1.6e12 (assumed to be that for hopping on the terrace, so these rates may be tenfold off or more)", "note": "The barrier is under 3 kT from 25 °C in r²SCAN+rVV10, PBEsol and RPBE. The motion is then no longer by separate hops, and the rate is only a scale.", "r²SCAN+rVV10": "1.1e11, 1.9e11, 3.6e11, 5.0e11", "PBEsol": "2.0e11, 3.1e11, 5.0e11, 6.4e11", "RPBE": "2.7e11, 3.9e11, 5.8e11, 7.3e11", "fastest_over_slowest": "2.4, 2, 1.6, 1.5"}}, "sites_and_saddles_in_r²SCAN+rVV10": {"terrace site": {"nearest_neighbours_A": "2 Cu at 2.40, 1 Cu at 2.56", "distance_beyond_the_edge's_row_A": -4.02, "height_over_the_edge's_row_A": 1.9, "most_displaced_atom_of_the_slab": "Cu, by 0.17 Å", "adatom's_Bader_charge_e": 1.13, "adatom's_Hirshfeld_moment_muB": 0.0, "change_in_the_work_function_eV": -0.87, "atoms_around_the_adatom_A": "Hf 0.00 0.00 0.00; Cu 1.39 0.04 -1.96; Cu -1.39 0.04 -1.96; Cu 0.00 2.15 -1.39; Cu 0.00 -2.02 -2.07; Cu 2.50 2.15 -1.41; Cu -2.51 2.15 -1.41; Cu 0.00 1.14 -3.74; Cu 2.52 -2.11 -2.18; Cu -2.53 -2.11 -2.18"}, "saddle on the terrace": {"energy_over_the_terrace_site_eV": 0.057, "nearest_neighbours_A": "1 Cu at 2.41, 1 Cu at 2.44, 1 Cu at 2.46", "distance_beyond_the_edge's_row_A": -2.83, "height_over_the_edge's_row_A": 1.91, "most_displaced_atom_of_the_slab": "Cu, by 0.15 Å", "adatom's_Bader_charge_e": 1.12, "adatom's_Hirshfeld_moment_muB": 0.0, "change_in_the_work_function_eV": -0.91, "adatom's_rough_share_of_the_motion_along_the_path": 0.72, "atoms_around_the_adatom_A": "Hf 0.00 0.00 0.00; Cu 1.24 1.07 -1.78; Cu -0.15 -1.19 -2.12; Cu -1.46 1.02 -1.70; Cu 2.34 -1.12 -1.95; Cu -0.13 3.02 -1.32; Cu -2.63 -1.13 -1.98; Cu 1.13 -0.04 -3.96; Cu 3.67 1.01 -1.65; Cu -0.13 2.13 -3.60; Cu 2.41 3.14 -1.38; Cu -1.39 -0.03 -3.95"}, "saddle of the descent by a hop": {"energy_over_the_terrace_site_eV": 1.209, "nearest_neighbours_A": "2 Cu at 2.34", "distance_beyond_the_edge's_row_A": 0.76, "height_over_the_edge's_row_A": 1.48, "most_displaced_atom_of_the_slab": "Cu, by 0.28 Å", "adatom's_Bader_charge_e": 0.99, "adatom's_Hirshfeld_moment_muB": 0.0, "change_in_the_work_function_eV": -0.83, "adatom's_rough_share_of_the_motion_along_the_path": 0.92, "atoms_around_the_adatom_A": "Hf 0.00 0.00 0.00; Cu -1.52 -0.54 -1.69; Cu 1.52 -0.53 -1.69; Cu 0.00 -2.50 -1.78; Cu 0.00 0.69 -3.22; Cu -2.55 -2.66 -1.86; Cu 2.56 -2.66 -1.86; Cu -3.84 -0.48 -1.56; Cu 3.84 -0.48 -1.56"}, "saddle of the descent by exchange": {"energy_over_the_terrace_site_eV": 0.068, "nearest_neighbours_A": "2 Cu at 2.42, 1 Cu at 2.48", "distance_beyond_the_edge's_row_A": -1.55, "height_over_the_edge's_row_A": 1.88, "most_displaced_atom_of_the_slab": "Cu, by 0.14 Å", "adatom's_Bader_charge_e": 1.1, "adatom's_Hirshfeld_moment_muB": 0.0, "change_in_the_work_function_eV": -0.92, "adatom's_rough_share_of_the_motion_along_the_path": 0.68, "atoms_around_the_adatom_A": "Hf 0.00 0.00 0.00; Cu -1.36 -0.30 -1.97; Cu 1.37 -0.30 -1.97; Cu 0.01 1.93 -1.56; Cu 0.01 -2.35 -2.15; Cu -2.46 1.81 -1.53; Cu 2.48 1.81 -1.53; Cu 0.01 0.86 -3.80; Cu -2.53 -2.42 -2.24; Cu 2.54 -2.42 -2.24"}, "site at the step's foot": {"nearest_neighbours_A": "1 Cu at 2.53, 2 Cu at 2.54, 2 Cu at 2.61", "distance_beyond_the_edge's_row_A": 2.26, "height_over_the_edge's_row_A": 0.04, "most_displaced_atom_of_the_slab": "Cu, by 0.12 Å", "adatom's_Bader_charge_e": 1.3, "adatom's_Hirshfeld_moment_muB": 0.0, "change_in_the_work_function_eV": -0.46, "atoms_around_the_adatom_A": "Hf 0.00 0.00 0.00; Cu 0.00 -1.08 -2.28; Cu -1.29 1.13 -1.87; Cu 1.29 1.13 -1.87; Cu -1.24 -2.26 -0.38; Cu 1.25 -2.26 -0.38; Cu -2.50 -1.02 -2.11; Cu 2.50 -1.02 -2.11; Cu 0.00 3.19 -1.40"}, "saddle along the step's foot": {"energy_over_the_terrace_site_eV": -0.971, "nearest_neighbours_A": "1 Cu at 2.39, 1 Cu at 2.44, 2 Cu at 2.65", "distance_beyond_the_edge's_row_A": 2.21, "height_over_the_edge's_row_A": -0.0, "most_displaced_atom_of_the_slab": "Cu, by 0.28 Å", "adatom's_Bader_charge_e": 1.29, "adatom's_Hirshfeld_moment_muB": 0.0, "change_in_the_work_function_eV": -0.45, "adatom's_rough_share_of_the_motion_along_the_path": 0.84, "atoms_around_the_adatom_A": "Hf 0.00 0.00 0.00; Cu 0.01 1.29 -2.01; Cu 0.01 -2.42 -0.30; Cu -1.23 -1.00 -2.12; Cu 1.24 -1.00 -2.12; Cu -2.46 1.10 -1.67; Cu 2.47 1.10 -1.67; Cu -2.43 -2.11 -0.33; Cu 2.45 -2.12 -0.33; Cu -1.27 3.26 -1.38; Cu 1.28 3.26 -1.38; Cu 0.01 0.03 -4.10; Cu 0.01 -3.22 -2.59"}, "rearranged structure": {"energy_over_the_terrace_site_eV": -1.566, "nearest_neighbours_A": "3 Cu at 2.62, 2 Cu at 2.66, 2 Cu at 2.68, 1 Cu at 2.70", "distance_beyond_the_edge's_row_A": 0.22, "height_over_the_edge's_row_A": 0.26, "most_displaced_atom_of_the_slab": "Cu, by 2.80 Å, with its neighbours 1 Cu at 2.35, 1 Cu at 2.42, 1 Cu at 2.44, 1 Cu at 2.57, 1 Hf at 2.66 Å", "adatom's_Bader_charge_e": 1.47, "adatom's_Hirshfeld_moment_muB": 0.0, "change_in_the_work_function_eV": -0.22, "atoms_around_the_adatom_A": "Hf 0.00 0.00 0.00; Cu 2.59 -0.20 -0.31; Cu 1.27 1.01 -2.06; Cu -2.60 -0.22 -0.23; Cu -1.73 2.02 0.06; Cu -1.30 0.99 -2.11; Cu 1.25 -2.29 -0.57; Cu -1.28 -2.29 -0.57; Cu -0.03 -1.15 -2.45; Cu -0.05 3.09 -1.57; Cu 2.49 -1.18 -2.50; Cu -2.55 -1.18 -2.48"}}, "clean_surface": {"work_function_eV": {"r²SCAN+rVV10": 4.74, "PBEsol": 4.77, "RPBE": 4.43}}, "free_atom": {"moment_muB": {"r²SCAN+rVV10": 2.0, "PBEsol": 2.0, "RPBE": 2.0}}, "notes_on_the_results": {"doubts": ["The search met a structure in which the atom has gone beneath the surface, or displaced or reacted with its atoms, and which is 0.38 eV lower in r²SCAN+rVV10. So any barriers are those of a metastable adatom. In r²SCAN+rVV10 that structure is the exchange's end."]}, "run_times": ["r²SCAN+rVV10 relaxation of a bulk metal in the DFT code (1 atoms): 8 s on 8 vCPUs (AMD EPYC).", "r²SCAN+rVV10 relaxation of a clean slab (96 atoms): 491 s on 16 vCPUs (AMD EPYC).", "search for sites and paths on the learned potential PET-MAD-S v1.6.0 (97 atoms): 417 s on 8 vCPUs (AMD EPYC).", "r²SCAN+rVV10 single points that steer the search in the DFT code, 9 runs (97 atoms): 60 to 1,672 s each on 16 vCPUs (AMD EPYC, AMD EPYC 9755, Intel Xeon).", "search for sites and paths on the learned potential PET-OMAD-S v1.0.0, corrected to the DFT points so far, 5 runs (97 atoms): 212 to 445 s each on 8 vCPUs (AMD EPYC).", "r²SCAN+rVV10 points that settle a minimum, and its search for lower states, in the DFT code, 4 runs (97 atoms): 979 to 2,169 s each on 16 vCPUs (AMD EPYC, Intel Xeon).", "r²SCAN+rVV10 points that settle a saddle, and its search for lower states, in the DFT code, 6 runs (97 atoms): 921 to 3,156 s each on 16 vCPUs (AMD EPYC, Intel Xeon).", "r²SCAN+rVV10 single point of a clean slab, with the search for lower states, in the DFT code (96 atoms): 538 s on 16 vCPUs (AMD EPYC).", "r²SCAN+rVV10 states of a free atom in the DFT code (1 atoms): 61 s on 8 vCPUs (AMD EPYC).", "r²SCAN+rVV10 single points for the adatom's vibrations in the DFT code, 5 runs (97 atoms): 443 to 632 s each on 16 vCPUs (AMD EPYC, AMD EPYC 9755, Intel Xeon 6975P-C).", "PBEsol relaxation of a bulk metal in the DFT code (1 atoms): 7 s on 8 vCPUs (AMD EPYC).", "PBEsol relaxation of a clean slab, 2 runs (96 atoms): 31 to 380 s each on 16 vCPUs (AMD EPYC).", "PBEsol single point of a clean slab, with the search for lower states, in the DFT code (96 atoms): 314 s on 16 vCPUs (AMD EPYC).", "PBEsol states of a free atom in the DFT code (1 atoms): 22 s on 8 vCPUs (AMD EPYC).", "PBEsol points that settle a minimum, and its search for lower states, in the DFT code, 2 runs (97 atoms): 369 to 529 s each on 16 vCPUs (AMD EPYC, Intel Xeon).", "PBEsol points that settle a saddle, and its search for lower states, in the DFT code, 4 runs (97 atoms): 492 to 1,238 s each on 16 vCPUs (AMD EPYC, Intel Xeon).", "RPBE relaxation of a bulk metal in the DFT code (1 atoms): 6 s on 8 vCPUs (AMD EPYC).", "RPBE relaxation of a clean slab, 2 runs (96 atoms): 41 to 372 s each on 16 vCPUs (AMD EPYC).", "RPBE single point of a clean slab, with the search for lower states, in the DFT code (96 atoms): 398 s on 16 vCPUs (AMD EPYC).", "RPBE states of a free atom in the DFT code (1 atoms): 27 s on 8 vCPUs (AMD EPYC).", "RPBE points that settle a minimum, and its search for lower states, in the DFT code, 2 runs (97 atoms): 902 to 1,289 s each on 16 vCPUs (Intel Xeon).", "RPBE points that settle a saddle, and its search for lower states, in the DFT code, 4 runs (97 atoms): 589 to 1,581 s each on 16 vCPUs (Intel Xeon)."]}